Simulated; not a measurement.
{"title": "Diffusion of Cu through Ti₃SiC₂, by Si vacancies", "series": ["Cu in conducting carbides, on a non-metal's site", "Guests in Ti₃SiC₂, on the Si site"], "method": "Plane-wave PAW DFT in our DFT code, in a neutral periodic cell of the ideal crystal, of fixed size, at 0 K, with no zero-point energy or spin–orbit coupling. The learned potential PET-OMat-S 1.0 proposed starting structures, and gives none of the values. r²SCAN relaxed them with quicker settings: a 2×2×2 k-mesh, a smearing of 0.2 eV, coarser grids, larger cores for a host's late metals, and plane waves that fade out around 390 eV. r²SCAN's energies are single points at those structures, on a 6×6×4 mesh (interpolated from a coarser one) with that cutoff at 450 eV and a search for lower electronic and magnetic states, and are extrapolated from a smearing of 0.1 eV to none. PBEsol, RPBE and optB86b-vdW gave single points on the coarse mesh, with spin only where r²SCAN has moments and with those structures stretched to each one's own lattice, and take r²SCAN's correction for the mesh. ", "search": "The potential found 7 forms and tried 49 paths between them. r²SCAN then made 8 relaxations, screened the saddles that could matter by single points, and made 13 climbing-image elastic bands, from bent starts. No saddle's vibrations were calculated. The search allows one vacancy, within 6.1 Å of the guest, and at most one host atom on a wrong site, so it leaves out clusters of vacancies. This is diffusion through the perfect lattice, while in a real film grain boundaries are often much faster.", "definitions": "The migration barrier is the highest saddle of the lowest path found on which the guest can travel without end, over the defect's lowest form. The pair has to travel as a whole, so the vacancy must also get round the guest, or leave it and come back. A binding energy is positive where the two attract. The activation energies are the highest saddle over the lone guest on its site, with and without the cost of making the vacancy, and hold at low temperature while few guests are paired. But where a vacancy costs less than the binding energy, most guests on these sites are paired in equilibrium, so the one with equilibrium vacancies counts from the pair, and equals the migration barrier. Clusters aren't allowed for. A guest that prefers another sort of site has to pay that difference too. A removed host atom joins its own pure element (hexagonal close-packed Ti; diamond-cubic Si; diamond), so energies for different sites aren't for one equilibrium. A relaxation volume is by how much the defect would swell the crystal at a fixed shape (which the bulk modulus also assumes), and directions are on the conventional cell's three axes.", "known_errors": "Against measurements, the main method's activation energies with equilibrium vacancies, taken at a pure element's chemical potential or midway between the two and not at these records' narrower limits, were 51% off on average (2.25 eV, and at worst 101% too high, for Mo in MoSi₂) for 10 cases in TiC, ZrC, NbC, NiAl, MoSi₂, TiSi₂, CoSi₂ and TiN, and 9 were too high. That misses our mark for the values. The other functionals erred alike. The cell's size and the search's limits explain a part. The rest, which wasn't tested, is probably that real samples are off stoichiometry, and diffuse by clusters of defects or along boundaries. So diffusion in a real film may be many decades faster. The barrier wasn't checked apart from the other terms. In tests, a final mesh 1.6 times as dense moved 9 barriers by 0.01 eV on average (0.4% of their size, and 0.03 eV at most), and 21 vacancies' formation energies by 0.03 eV on average (1.4% of their size, and 0.13 eV at most). Cells of twice the size moved 14 barriers by 0.09 eV on average (3.0% of their size, and 0.39 eV at most), and 12 vacancies' formation energies by 0.07 eV on average (2.3% of their size, and 0.29 eV at most). VASP in our DFT code's place moved 7 barriers by 0.01 eV on average (0.3% of their size, and 0.02 eV at most), and 4 vacancies' formation energies by 0.01 eV on average (0.3% of their size, and 0.02 eV at most). The search can miss a lower path or form. Of 53 routes that a test searched again, twice as hard and with other potentials, 4 ended with a saddle or a resting form over 0.1 eV lower, and 2 with one that much higher, by up to 23% of the barrier. Binding energies are less sure in proportion. The denser mesh moved 7 of them by 0.03 eV on average (9% of their size, and 0.06 eV at most), and the larger cells moved 10 by 0.04 eV (10%, and 0.14 eV at most).", "host": {"name": "Ti₃SiC₂", "structure": "layered MAX phase", "space_group": "P6_3/mmc (194)", "r²SCAN lattice constants, Å": [3.067, 3.067, 17.681], "r²SCAN bulk modulus, GPa": 193, "supercell": "192 sites, at least 12.27 Å from their images", "formation energy, eV per atom": {"r²SCAN": -0.97, "PBEsol": -0.93, "RPBE": -0.86, "optB86b-vdW": -0.93}, "r²SCAN mean Bader charges, e": {"Ti": 1.63, "Si": -1.05, "C": -1.92}}, "values": {"migration barrier, eV": {"r²SCAN": 0.74, "PBEsol": 0.87, "RPBE": 0.77, "optB86b-vdW": 0.81}, "vacancy's formation energy, eV": {"against pure Si": {"r²SCAN": 2.04, "PBEsol": 2.48, "RPBE": 1.96, "optB86b-vdW": 2.3}}, "activation energy with equilibrium vacancies, eV": {"against pure Si": {"r²SCAN": 2.8, "PBEsol": 3.35, "RPBE": 2.74, "optB86b-vdW": 3.13}}, "binding energy of the lowest pair, eV": {"r²SCAN": -0.02, "PBEsol": 0.01, "RPBE": -0.01, "optB86b-vdW": -0.02}, "activation energy at a fixed concentration of vacancies, eV": {"r²SCAN": 0.76, "PBEsol": 0.86, "RPBE": 0.78, "optB86b-vdW": 0.83}, "r²SCAN binding energy of a pair 5.31 Å apart, eV": -0.02, "the path's highest hop that moves the guest": {"in which": "the guest moves 3.24 Å", "its top over the lowest pair, eV": {"r²SCAN": 0.52, "PBEsol": 0.48, "RPBE": 0.47, "optB86b-vdW": 0.44}}, "directions": "That barrier is for travel within the (0 0 1) plane or any equivalent. No way in all three dimensions was established. A vacancy that goes further than 6.1 Å from the guest wasn't tried, and might open more directions at that barrier.", "agreement": "r²SCAN, PBEsol, RPBE and optB86b-vdW put the migration barrier from 0.74 to 0.87 eV, a spread of 18% of r²SCAN's value."}, "rates": {"about": "Each is log₁₀ of a rate in s⁻¹, as ν exp(−E/kT) with that functional's energy. ν is 3.5 THz, the frequency in a sine-shaped well of the limiting hop's r²SCAN height, length and mass. That leaves out the entropy and the number of equivalent hops, which can add two or more decades, and an error of 0.1 eV is 0.75 decades at 400 °C.", "one pair's passages over the highest saddle": {"100 °C": {"r²SCAN": 2.6, "PBEsol": 0.8, "RPBE": 2.1, "optB86b-vdW": 1.6}, "400 °C": {"r²SCAN": 7.0, "PBEsol": 6.0, "RPBE": 6.8, "optB86b-vdW": 6.5}, "800 °C": {"r²SCAN": 9.1, "PBEsol": 8.4, "RPBE": 8.9, "optB86b-vdW": 8.7}}}, "the lowest form, in r²SCAN": {"form": "The guest is on a site of Si, 0.12 Å from its centre. Empty site: Si (5.2 Å from the guest).", "guest's nearest atoms' distances, Å": {"Si": [2.7, 2.71, 2.83, 2.86, 3.03, 3.04], "Ti": [2.71, 2.71, 2.71, 2.71, 2.8, 2.8]}, "guest's Bader charge, e": -0.81, "guest's Bader volume, Å³": 16.7, "guest's moment, μB": 0.0, "relaxation volume, Å³": 2.6, "atoms around the guest (x y z from it, Å)": "Si -1.35 -2.34 0.00; Ti 0.11 -1.69 -2.11; Ti -1.41 0.95 2.11; Ti -1.41 0.95 -2.11; Ti 0.11 -1.69 2.11; Si -2.71 0.00 0.00; Ti 1.62 0.94 2.08; Ti 1.62 0.94 -2.08; Si 1.52 -2.39 0.00; Si -1.34 2.53 0.00; Si 1.56 2.60 0.00; Si 3.04 0.05 0.00"}, "the highest saddle, in r²SCAN": {"on a hop in which": "an atom of Si moves 2.99 Å", "that atom's nearest atoms' distances, Å": {"Si": [2.38], "Ti": [2.53, 2.53, 2.81, 2.81, 2.82, 2.82]}, "guest's nearest atoms' distances, Å": {"Ti": [2.69, 2.69, 2.71, 2.71, 2.79, 2.79], "Si": [2.74, 2.85, 2.87, 2.88, 2.89]}, "guest's Bader charge, e": -0.84, "guest's Bader volume, Å³": 17.6, "guest's moment, μB": 0.0, "relaxation volume, Å³": 3.9, "atoms around the guest (x y z from it, Å)": "Ti -1.48 0.76 2.10; Ti -1.48 0.76 -2.10; Ti 1.56 0.76 2.08; Ti 1.56 0.76 -2.08; Si -1.38 2.36 0.00; Ti 0.04 -1.89 2.05; Ti 0.04 -1.89 -2.05; Si 1.55 2.39 0.00; Si -1.55 -2.41 0.00; Si 2.87 -0.22 0.00; Si -2.89 -0.03 0.00"}, "path": {"about": "Energies here are r²SCAN's with the quicker settings, over form A, which is the lowest with the final ones. These hops can be repeated without end, and each round advances the guest by 2.66 Å along [1 -1 0] on average.", "forms": {"A": {"energy, eV": 0.0, "form": "The guest is on a site of Si, 0.12 Å from its centre. Empty site: Si (5.2 Å from the guest)."}, "B": {"energy, eV": 0.15, "form": "The guest is on a site of Si, 0.15 Å from its centre. Empty site: Si (3.2 Å from the guest)."}, "C": {"energy, eV": 0.09, "form": "The guest is on a site of Si, 0.31 Å from its centre. Empty site: Si (5.6 Å from the guest)."}}, "hops": [{"from": "A", "to": "B", "in which": "an atom of Si moves 3.1 Å", "top, eV": 0.71}, {"from": "B", "to": "C", "in which": "an atom of Si moves 2.99 Å", "top, eV": 0.73}, {"from": "C", "to": "B", "in which": "an atom of Si moves 2.99 Å", "top, eV": 0.73}, {"from": "B", "to": "B", "in which": "the guest moves 3.24 Å", "top, eV": 0.46}, {"from": "B", "to": "A", "in which": "an atom of Si moves 3.1 Å", "top, eV": 0.71}]}, "run_times": ["r²SCAN relaxation of the perfect supercell, in our DFT code (192 atoms): 189 s on 16 vCPUs (AMD EPYC).", "r²SCAN single points at the full cutoff, on the fine mesh with a search for lower electronic states, and on the coarse mesh, in our DFT code, 8 runs (191 to 192 atoms): 899 to 2,056 s each on 32 vCPUs (AMD EPYC, Intel Xeon).", "single points in PBEsol, RPBE, optB86b-vdW, in our DFT code, 4 runs (191 to 192 atoms): 313 to 4,462 s each on 8 vCPUs (AMD EPYC, Intel Xeon).", "relaxations of a reference crystal or molecule in each functional, in our DFT code, 10 runs (1 to 12 atoms): 5 to 29 s each on 8 vCPUs (AMD EPYC).", "a search for forms and paths with the learned potential PET-OMat-S 1.0, which only proposes structures (191 atoms): 1,033 s on 8 vCPUs (AMD EPYC).", "a stretch of the search for the lowest path, which is many r²SCAN relaxations and elastic bands, in our DFT code, 7 runs (191 atoms): 2,276 to 3,936 s each on 16 vCPUs (AMD EPYC, Intel Xeon).", "single points in HSE06, in our DFT code (191 atoms): 165 s on one H200.", "a search for single sites' forms with the learned potential PET-OMat-S 1.0, which only proposes structures, 2 runs (191 to 192 atoms): 119 to 1,335 s each on 4 vCPUs (AMD EPYC).", "r²SCAN relaxations of one site, in our DFT code, 2 runs (191 to 192 atoms): 210 to 256 s each on 8 vCPUs (AMD EPYC).", "r²SCAN single points at the full cutoff, on the fine mesh with a search for lower electronic states, and on the coarse mesh, in our DFT code (192 atoms): 60 s on one H200."]}